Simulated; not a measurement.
{"molecule": "Ru(C6H6)(C4H6)", "what": "The cross section and rate for the ionisation of (benzene)(butadiene)ruthenium by electrons, with its polarisability, in the gas", "formula": "C10H12Ru", "ligands": {"C6H6": "benzene", "C4H6": "butadiene"}, "about": "Each species is calculated as one molecule in vacuum, in its lowest form found. Molecules are chosen to fill series, and some have never been made.", "series": ["The ions of Ru(C4H6)L (L neutral), in the gas", "The ions of Ru(C6H6)L (L neutral), in the gas"], "method": {"structure": "The lowest form found of the neutral, a singlet, from starts that the learned potential OrbMol-v2 proposed. It was relaxed in ωB97X-D3(BJ), in PySCF.", "cross_section": "The binary-encounter-Bethe (BEB) model of Kim and Rudd (Phys. Rev. A 50, 3954), a formula with no fitted constant, on the binding and kinetic energies of Hartree–Fock orbitals from PySCF 2.15.1. Those are in def2-TZVP. The level with the largest share (80%) of the orbital that ωB97X-D3(BJ)'s ion lacks is moved to ωB97M-V's vertical ionisation energy, as is any that lies above that, and the others keep Hartree–Fock's energies, which are often too deep. The rates depend strongly on those levels, so they're rougher than the peak. It's the total over all the ions that a collision gives, but leaves out excitation followed by autoionisation. Orbitals of like energies are listed together. Atoms beyond Ne have that basis uncontracted, and SBKJC core potentials, after Huo and Kim (Chem. Phys. Lett. 319, 576). Ionisation from those cores is left out.", "on_G₀W₀'s_levels": "The same sum, on ωB97X-D3(BJ)'s orbitals in that basis, with their binding energies from PySCF's G₀W₀ (density-fitted, by analytic continuation), and with no level moved. Each estimates a band of the photoelectron spectrum, without spin–orbit coupling, though beyond about 20 eV a real band often breaks up into satellites. Levels that DFT puts deeper than 40 eV only keep DFT's energies, and are marked so. A level's make-up is Löwdin's, in the free atoms' orbitals.", "dipole_and_polarisability": "ωB97M-V without its VV10 term, in PySCF, with all electrons in x2c-TZVPPall and diffuse functions. The polarisability is the electronic part alone, from the dipole in small static fields."}, "checks_against_measurements": ["On 1 measured peak cross section of a transition metal's compound, BEB on Hartree–Fock's levels is off by 0.30 Å² (2.0%), but that is too few to judge. BEB on G₀W₀'s levels is off by 9.7%.", "The rates, and the cross sections away from the peak, aren't checked.", "On 23 measured first photoelectron bands of transition metals' compounds (mostly closed shells), G₀W₀ is off by a mean of 0.25 eV (2.6%) and at most 0.7 eV, which passes the limit of 5% that was set beforehand. Their deeper levels aren't checked.", "On 16 measured polarisabilities (of hydrides, halides, three metallocenes and OsO4), ωB97M-V is off by a mean of 0.31 Å³ (3.6%), which passes the limit of 6% that was set beforehand, as do its trends. It had no case like this one, so this counts as unchecked."], "vertical_ionisation_energy_eV": {"ωB97M-V": 6.83, "PBE0-D3(BJ)": 6.83, "r²SCAN-D4": 6.86, "B2GP-PLYP-D3(BJ)": 7.18}, "Hartree–Fock_orbitals_[binding_eV,kinetic_eV,electrons]": [[7.2, 40.0, 2, "moved to the ionisation energy"], [8.8, 42.4, 2], [9.1, 55.9, 2], [9.5, 48.3, 2], [9.8, 61.2, 2], [11.4, 33.9, 6], [13.4, 29.6, 2], [13.4, 33.5, 2], [14.2, 32.9, 2], [14.2, 36.8, 4], [14.7, 26.8, 2], [15.7, 29.4, 2], [17.0, 31.4, 4], [17.3, 39.0, 2], [17.7, 27.2, 2], [18.2, 34.5, 2], [18.9, 33.9, 2], [20.2, 26.2, 2], [22.6, 35.5, 2], [23.2, 38.6, 4], [25.5, 39.5, 2], [28.5, 41.8, 4], [29.2, 39.9, 2], [32.1, 39.2, 2], [59.1, 59.5, 6], [86.4, 37.1, 2], [306.0, 435.9, 20]], "BEB_cross_section_Å²": {"8 eV": 0.329, "10 eV": 1.23, "12 eV": 2.83, "15 eV": 5.85, "20 eV": 11.5, "30 eV": 20.0, "50 eV": 27.0, "70 eV": 28.5, "100 eV": 27.7, "200 eV": 22.1, "500 eV": 13.0, "1000 eV": 7.88}, "its_peak": {"eV": 74, "Å²": 28.5}, "BEB_rate_coefficient_for_Maxwellian_electrons_m³_per_s": {"kT = 2 eV": {"value": 1.6e-15, "with_the_methods'_highest_and_lowest_ionisation_energies": [1.4e-15, 1.6e-15]}, "kT = 3 eV": {"value": 9.3e-15, "with_the_methods'_highest_and_lowest_ionisation_energies": [8.6e-15, 9.3e-15]}, "kT = 5 eV": {"value": 4.7e-14, "with_the_methods'_highest_and_lowest_ionisation_energies": [4.5e-14, 4.7e-14]}, "kT = 10 eV": {"value": 2.1e-13, "with_the_methods'_highest_and_lowest_ionisation_energies": [2.1e-13, 2.1e-13]}}, "on_G₀W₀'s_levels": {"G₀W₀_levels_[binding_eV,kinetic_eV,electrons,make-up]": [[6.9, 45.3, 2, "53% C 2p, 39% Ru 4d"], [7.3, 61.9, 2, "82% Ru 4d"], [7.8, 52.3, 2, "61% Ru 4d, 36% C 2p"], [8.1, 52.2, 2, "63% Ru 4d, 35% C 2p"], [8.8, 39.3, 2, "69% C 2p, 25% Ru 4d"], [10.6, 31.8, 2, "85% C 2p"], [10.8, 36.3, 4, "78% C 2p"], [12.3, 34.9, 2, "72% C 2p"], [12.5, 30.8, 2, "58% C 2p, 36% H 1s"], [12.7, 37.4, 4, "68% C 2p, 29% H 1s"], [13.2, 28.0, 2, "90% C 2p"], [13.2, 34.0, 2, "66% C 2p, 24% H 1s"], [14.3, 29.3, 2, "71% C 2p, 21% H 1s"], [15.2, 32.1, 4, "67% C 2p, 24% H 1s"], [15.2, 39.4, 2, "95% C 2p"], [16.1, 27.3, 2, "63% C 2p, 26% H 1s"], [16.2, 35.4, 2, "41% H 1s, 35% C 2p"], [17.0, 34.9, 2, "34% C 2p, 34% H 1s"], [17.9, 26.3, 2, "57% C 2p, 26% H 1s"], [19.8, 36.8, 2, "38% C 2s, 34% C 2p"], [20.0, 39.2, 4, "48% C 2p, 32% C 2s"], [22.0, 40.6, 2, "56% C 2s, 21% C 2p"], [24.1, 42.7, 4, "59% C 2s, 26% C 2p"], [24.8, 40.7, 2, "66% C 2s"], [26.9, 39.6, 2, "66% C 2s"], [52.3, 59.9, 6, "97% Ru 4p", "DFT's"], [75.7, 37.4, 2, "93% Ru 4s", "DFT's"], [280.0, 435.5, 20, "99% C 1s", "DFT's"]], "BEB_cross_section_Å²": {"8 eV": 0.449, "10 eV": 2.15, "12 eV": 4.26, "15 eV": 8.27, "20 eV": 15.3, "30 eV": 25.0, "50 eV": 32.4, "70 eV": 33.7, "100 eV": 32.4, "200 eV": 25.4, "500 eV": 14.8, "1000 eV": 8.95}, "its_peak": {"eV": 70, "Å²": 33.7}, "BEB_rate_coefficient_for_Maxwellian_electrons_m³_per_s": {"kT = 2 eV": 2.5e-15, "kT = 3 eV": 1.3e-14, "kT = 5 eV": 6.4e-14, "kT = 10 eV": 2.7e-13}, "agreement": "Its first level, at 6.86 eV, is within 1% of ωB97M-V's vertical ionisation energy without its spin–orbit shift. Its peak is 18% above that on Hartree–Fock's levels, and its rate at kT = 3 eV is 44% above theirs."}, "in_ωB97M-V": {"dipole_moment_D": 2.37, "mean_polarisability_Å³": 21.0}, "atoms_in_ωB97X-D3(BJ)_Å": "Ru 0.000 0.000 0.000; C 0.783 1.500 -1.395; C -0.622 1.426 -1.578; C -1.238 0.161 -1.794; C -0.434 -1.007 -1.927; C 0.969 -0.916 -1.740; C 1.597 0.334 -1.473; H 1.239 2.456 -1.134; H -1.232 2.324 -1.468; H -2.324 0.090 -1.884; H -0.900 -1.981 -2.087; H 1.570 -1.827 -1.745; H 2.673 0.394 -1.311; C 0.400 -1.530 1.437; C -0.938 -1.030 1.592; C -1.059 0.376 1.792; C 0.172 1.117 1.814; H 0.500 -2.564 1.087; H 1.175 -1.236 2.153; H -1.829 -1.644 1.428; H -2.044 0.853 1.783; H 0.089 2.209 1.766; H 1.002 0.770 2.439", "run_times": ["ωB97X-D3(BJ) relaxations of a neutral species, with its vibrations, and its single points in four functionals and with spin–orbit coupling, and its ions at that structure, its Hartree–Fock orbitals and its dipole in small fields, in PySCF (23 atoms): 1,161 s on 16 vCPUs (AMD EPYC).", "ωB97X-D3(BJ) single points of a neutral and its cation, with the neutral's Hartree–Fock orbitals and G0W0 levels, in PySCF (23 atoms): 205 s on 16 vCPUs (AMD EPYC)."]}